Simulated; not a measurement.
{"formula": "Rb2SnVI6", "space_group": "Fm-3m", "property": "magnetic ground state among collinear orders", "method": {"name": "r²SCAN+U+rVV10 (U = 1 eV on V)", "program": "dft", "known_error": "On oxides and halides with a U in our tests, it told rightly whether a magnet has a net moment or is an antiferromagnet in 158 of 184, missed measured ordered moments by 0.3 μB on average, and gave an order to 10 of 11 that really have none. Its competing phases and elements may have used any of our builds. Put on one zero, their energies agreed within 0.13 meV per atom in nine of ten, but about one magnetic run in fifty ended in another state."}, "notes": ["The moments are spins alone, and a site's is that within a sphere whose radius is about 0.4 of its atom's shortest bond.", "The values with spin–orbit coupling rest on a further run, with no atom moved and the spins started along c. All the others leave it out.", "In our tests on five chlorides and bromides, the gap in r²SCAN with a U was up to 1.5 eV too narrow."], "caution": "Some of these results are doubtful; see the notes after them.", "values": {"magnetic_order": "antiferromagnetic", "kind_of_order_is_decided_in_this_method": true, "net_moment_μB_per_formula_unit": 0.0, "site_moments_μB": {"V": [2.7, -2.7]}, "with_spin_orbit": {"sizes_of_spin_moments_μB": {"V": 2.71}}, "without_it_on_the_same_k_points": {"sizes_of_spin_moments_μB": {"V": 2.7}}, "list_of_orders": [{"order": "the ground state's order (spins opposed in half of the V–V pairs at 8.38 Å)", "energy_meV_per_magnetic_atom": -6.4}, {"order": "spins opposed in 2/3 of the V–V pairs at 8.38 Å", "energy_meV_per_magnetic_atom": -1.1}, {"order": "parallel spins", "energy_meV_per_magnetic_atom": 0}, {"order": "no moments", "energy_meV_per_magnetic_atom": 3313}]}, "structure": {"cell": {"a": 11.852}, "sites": [["Rb", "8c", 0.25, 0.25, 0.25], ["Sn", "4a", 0, 0, 0], ["V", "4b", 0.5, 0.5, 0.5], ["I", "24e", 0.2596, 0, 0]], "relaxed_in": "r²SCAN+U+rVV10 (U = 1 eV on V)", "starting_structure": "a calculated one from the Alexandria database"}, "ground_state": {"method": "r²SCAN+U+rVV10", "program": "dft", "energy_above_hull_meV_per_atom": 82}, "notes_on_the_results": {"notes": ["By their coarse meshes of k-points, the list's energies can be several meV off.", "Spins are opposed in half of the V–V pairs at 8.38 Å and in all at 11.85 Å. The spins form alternating (111) layers, 6.8 Å apart. With its spins parallel, the net moment is 3.00 μB per formula unit, which counts the spin outside the spheres too.", "This is the lowest state found from four collinear starts. The list's distances and energies, per V, are from rougher runs with fewer k-points, on the structure relaxed from parallel spins. With the full k-points, and relaxed only where that promised a gain, this state lies 5.5 meV per V below parallel spins. Relaxing this order promised next to no gain, so its structure is the one to which the parallel start relaxed. In the list, the state at +3313 is a metal."]}}